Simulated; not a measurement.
{"formula": "Zr3Sn", "space_group": "Pm-3n", "property": "phonon-limited electrical resistivity", "method": {"name": "An attempt at harmonic phonons and their coupling to the electrons by linear response in r²SCAN, without spin–orbit coupling, and then at the Boltzmann equation, whose result our own script scales to the converged plasma energy", "program": "dft", "known_error": "In our tests it gave 0.35 to 1.6 times the measured resistivities of 37 compounds, and typically 0.85 times."}, "notes": ["Spin fluctuations are left out, and if they are strong here they would add to the resistivity."], "caution": "Some of these results are doubtful; see the notes after them.", "values": {"resistivity_300K_microohm_cm": null}, "structure": {"cell": {"a": 5.637}, "sites": [["Zr", "6c", 0.25, 0, 0.5], ["Sn", "2a", 0, 0, 0]], "relaxed_in": "r²SCAN", "starting_structure": "a calculated one from the Materials Project"}, "ground_state": {"method": "r²SCAN", "program": "dft", "energy_above_hull_meV_per_atom": 24, "magnetic_order": "ferromagnetic"}, "notes_on_the_results": {"notes": ["No value is given. The ground state has moments, which a run in PBEsol didn't keep, and this calculation is of the crystal without them.", "The run's numbers follow all the same. They may be far off.", "The DFT code relaxed the crystal again in r²SCAN, where its volume is 0.2% smaller. Linear response gave its harmonic phonons and their coupling to the electrons, on a mesh that stands for a supercell 11 Å wide. The electrons' smearing of 0.4 eV, with which the phonons were calculated, can hide a weak charge-density wave. For the sums over the Fermi surface, the phonons and their coupling were interpolated onto a much denser mesh.", "By the Boltzmann equation, phonons give a perfect crystal 94.2 μΩ cm at 300 K.", "Carriers, in r²SCAN: a plasma energy of 3.79 eV, 1.40 states per eV per atom at the Fermi level, and a root mean square speed of 0.30 × 10⁶ m/s. The density of states is averaged over much less than 0.1 eV, and a mean over that range differs from it.", "Scattering: λ = 1.07, and λ_tr = 1.15 with each collision counted by how much it turns the current. Half of λ_tr comes from phonons under 14.3 meV. The lifetime, by Drude's formula, is 3.63 fs.", "In μΩ cm, the resistivity is 1207 λ_tr over the square of the plasma energy in eV, times 0.97 for how fully 300 K excites the phonons, and times 1.00 for the rest: the current favours the states that scatter least, and the bands change within kT of the Fermi level. With only the temperature and the phonons' excitation changed, as in Ziman's formula, it rises by 0.350% per K at 300 K, and falls to 17.4 μΩ cm at 77 K, where that formula errs high. Half of the resistivity at 77 K comes from phonons under 13.2 meV.", "The mean free path, weighted by the current, is 1.24 nm. That is so short that a real crystal's resistivity would begin to saturate, below this value. A square wire 8 nm wide along an edge of the cubic cell would have 106 μΩ cm, if its walls scatter every electron diffusely. Wires in other directions may differ: in our two tests on cubic metals, they gave up to 7% more in NiAl, and about twice as much in ReO₃.", "By Drude's formula, the resistivity is scaled from the plasma energy on the Fermi surface's mesh to the converged one. The mean free path isn't scaled, and its change with the mesh isn't given. With an eighth of the points on the mesh for the Fermi surface, the resistivity comes out within 1%, and the wire's differs by 1%. The full mesh's density of states is within 3% of the converged one. The phonons' own mesh wasn't refined.", "The remaining notes are on the crystal's structure and ground state.", "DFT often gives a metal weak moments that the real one lacks, so this one's may not be real."]}, "run_times": {"this_property": ["r²SCAN single point, 2 runs (8 atoms): 4 s (54 k-points) and 5 s (500 k-points) on 4 vCPUs (AMD EPYC).", "r²SCAN relaxation (8 atoms, 256 k-points, 4 steps): 6 s on 4 vCPUs (AMD EPYC).", "r²SCAN DFPT electron–phonon coupling with its ground state, Boltzmann resistivity and Eliashberg equations (8 atoms, 6×6×6 k-mesh, 2×2×2 q-mesh, 16×16×16 fine k- and q-mesh): 24 min on 16 vCPUs (Intel Xeon).", "Together these used 6.3 vCPU-hours."]}}